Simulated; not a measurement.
{"formula": "La4Ni3Ru", "space_group": "Pmm2", "property": "Mössbauer parameters", "of": {"nucleus": "99Ru"}, "method": {"name": "r²SCAN", "program": "dft", "known_error": "In our tests its isomer shifts missed 11 measured ones by 0.06 mm/s on average, of a range of 1.9."}, "notes": ["The parameters are for atoms at rest. Velocities are for the γ ray of 89.4 keV. The coupling is eQVzz, for the excited level's tabulated quadrupole moment Q of +231 mb (Stone, IAEA, INDC(NDS)-0833, 2021).", "The isomer shift is against Ru metal, from the density at the nucleus by a straight line that is fitted to the measured shifts of 11 sites. Four of those are complex ions, which we calculated in salts of our own choice. We haven't compared this nucleus's calculated couplings with measured ones."], "structure": {"cell": {"a": 3.909, "b": 4.164, "c": 11.219}, "sites": [["La", "1a", 0, 0, 0], ["La", "1b", 0, 0.5, 0.2655], ["La", "1c", 0.5, 0, 0.5016], ["La", "1d", 0.5, 0.5, 0.7769], ["Ni", "1a", 0, 0, 0.7016], ["Ni", "1b", 0, 0.5, 0.5685], ["Ni", "1c", 0.5, 0, 0.2165], ["Ru", "1d", 0.5, 0.5, 0.0531]], "relaxed_in": "r²SCAN", "starting_structure": "a calculated one from the Alexandria database"}, "values": {"sites": {"Ru": {"isomer_shift_mm_per_s": 0.03, "quadrupole_coupling_mm_per_s": 0.2, "Vzz_1e21_V_per_m2": 2.64, "asymmetry": 0.41, "Vzz_axis": "along a"}}}, "ground_state": {"method": "r²SCAN", "program": "dft", "energy_above_hull_meV_per_atom": 41, "magnetic_order": "none"}, "notes_on_the_results": {"notes": ["By Löwdin's projections, Ru's d orbitals hold 7.59 electrons, and dxy + dx²−y² − (dxz + dyz)/2 − dz² is −0.08, with z along the axis of Vzz. These counts move charge from anions to cations, so they compare only between sites with like neighbours, and to about 0.03 electron. A positive imbalance makes Vzz more positive, but uneven p orbitals, which aren't counted, often outweigh it."]}, "run_times": {"this_property": ["r²SCAN single point with electric field gradients, 2 runs (8 atoms): 38 s (968 k-points) and 96 s (2,100 k-points) on 16 vCPUs (AMD EPYC).", "r²SCAN single point (8 atoms, 486 k-points): 89 s on 4 vCPUs (AMD EPYC).", "Together these used 42 vCPU-minutes."]}}